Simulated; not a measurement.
{"material": "amorphous Hf₀.₇Ti₀.₃O₂ on Ge", "family": "amorphous insulators on silicon, germanium and other cubic channels", "design": {"channel": "Ge", "host": "Hf", "guest": "Ti", "share": 0.3, "nitrogen": 0}, "what": "one periodic stack of amorphous Hf₀.₇Ti₀.₃O₂ and Ge(001), with two interfaces", "formula": "Hf28Ti12Ge88O96", "method": "A stack is periodic, with two abrupt interfaces on Ge(001), and has no native oxide, interlayer, hydrogen or fixed charge. The insulator has just enough extra anions to take the electrons of the faces' cut bonds. The insulator was melted and quenched between the faces by the learned potential PET-MAD, with every mass set to 25 u, under restraints that keep the channel whole, its back bonds free of anions, the anions apart and the film unpolarised. Then r²SCAN relaxed it for up to about eight steps at one k-point, with the channel's inner planes held, and lined up the two sides by the potentials at their atoms. The insulator's edges are medians over 6 cells of the glass alone, which PET-MAD quenched and r²SCAN relaxed. They are from PBE0 with 1/ε∞ of exact exchange, in one snapshot of PET-MAD's zero-point and 300 K vibrations. The channel's edges are HSE06's at r²SCAN's lattice, with the valence edge raised as spin–orbit coupling raises r²SCAN's. The code is our DFT code, but for the channel's lattice and spin–orbit shift and the glass's ε∞, which are VASP's.", "check_against_measurements": {"summary": "This method failed its check, against internal photoemission from one group on 12 channels and photoemission from seven groups on silicon. Between channels, a change in the insulator's conduction edge over the channel's valence edge was 0.68 eV off (root mean square), where 0.5 was allowed and predicting no change gives 0.70. A change of insulator was 0.69 eV off for electrons, against 0.64, and 0.87 for holes, against 0.92. Without silica, both were about twice as far off as predicting no change. Against internal photoemission, the conduction edges of insulators other than silica lay 0.5 eV too low on silicon, on average, and 0.5 eV too high on germanium. Barriers for holes were 0.7 eV too high on average, and Al₂O₃'s and HfO₂'s on silicon 0.9 to 2.3 eV too high. Nine of the alloy channels weren't compared, SiGe among them. The channel's gap, which the barrier for electrons subtracts, is unchecked, as are the density, the permittivity and the bonds.", "properties": {}}, "caveats": ["The potential feels no long-range field, and it sets where the ions near the interface end up, and so the interface's dipole. Melting eight pairs again in r²SCAN moved their mean barriers by up to 0.7 eV, and the standard errors leave that out.", "A stack has a gap if r²SCAN gives it over 0.3 eV at its one k-point. The others are averaged in, and the mean is unsound if they are the majority.", "By our own rule, a cell is partly crystallised if its cations' strongest Bragg peak is over half a perfect crystal's. Glassy ones have 0.15 to 0.4 of it, and some lie between.", "The hybrid's gaps of these glasses can miss those of real films by about 2 eV either way. Silica's is 9.9 eV against a measured 8.9 (Afanas'ev and Stesmans, 2000)."], "against_photoemission": "This very pair wasn't compared. In the check's HfO₂ on Ge, the insulator's conduction edge over the channel's valence edge is 0.52 eV above one group's measured value, and the barrier for holes is within 0.1 eV of what follows from that group's gap of the insulator. This design may miss by another amount.", "this_stack": {"electron_barrier_ev": 2.05, "hole_barrier_ev": 2.622, "r2scan_gap_at_one_k_point_ev": 0.589}, "mean_of_all_stacks": {"electron_barrier_ev": 1.881, "hole_barrier_ev": 2.792, "percent_with_a_gap": 90.0}, "partly_crystallised": false, "strongest_bragg_peak_of_the_cations": 0.211, "mean_atom_of_the_channel_faces": {"bonds_to_insulator_anions": 2.125, "bonds_to_insulator_cations": 0.0, "bonds_along_the_face": 0.0, "share_with_under_four_bonds": 0.062}, "largest_force_left_ev_angstrom": 0.204, "quench_ps": 14.1, "structure_from_learned_potential": {"lattice_angstrom": [[11.361, 0.0, 0.0], [0.0, 11.361, 0.0], [0.0, 0.0, 29.829]], "sites_fractional": [["Ge", 0.0197, 0.0204, 0.4669], ["Ge", 0.2856, 0.2535, 0.4718], ["Ge", 0.9708, 0.4658, 0.4796], ["Ge", 0.2623, 0.7754, 0.4765], ["Ge", 0.4864, 0.9816, 0.4964], ["Ge", 0.7745, 0.2406, 0.4774], ["Ge", 0.5144, 0.5053, 0.4796], ["Ge", 0.7361, 0.7187, 0.4849], ["Ge", 0.1291, 0.3708, 0.4331], ["Ge", 0.3945, 0.1032, 0.4297], ["Ge", 0.1309, 0.8764, 0.4238], ["Ge", 0.3768, 0.6243, 0.4326], ["Ge", 0.6309, 0.367, 0.4325], ["Ge", 0.877, 0.1239, 0.4218], ["Ge", 0.6247, 0.8756, 0.4381], ["Ge", 0.8697, 0.6146, 0.4307], ["Ge", 0.0055, 0.2549, 0.3806], ["Ge", 0.255, 0.0029, 0.3795], ["Ge", 0.9963, 0.7454, 0.383], ["Ge", 0.2485, 0.5014, 0.3842], ["Ge", 0.501, 0.2483, 0.3831], ["Ge", 0.7443, 0.9926, 0.3827], ["Ge", 0.5034, 0.7518, 0.3848], ["Ge", 0.7481, 0.4951, 0.3816], ["Ge", 0.125, 0.125, 0.3333], ["Ge", 0.375, 0.375, 0.3333], ["Ge", 0.125, 0.625, 0.3333], ["Ge", 0.375, 0.875, 0.3333], ["Ge", 0.625, 0.125, 0.3333], ["Ge", 0.875, 0.375, 0.3333], ["Ge", 0.625, 0.625, 0.3333], ["Ge", 0.875, 0.875, 0.3333], ["Ge", 0.0, 0.0, 0.2857], ["Ge", 0.25, 0.25, 0.2857], ["Ge", 0.0, 0.5, 0.2857], ["Ge", 0.25, 0.75, 0.2857], ["Ge", 0.5, 0.0, 0.2857], ["Ge", 0.75, 0.25, 0.2857], ["Ge", 0.5, 0.5, 0.2857], ["Ge", 0.75, 0.75, 0.2857], ["Ge", 0.125, 0.375, 0.238], ["Ge", 0.375, 0.125, 0.238], ["Ge", 0.125, 0.875, 0.238], ["Ge", 0.375, 0.625, 0.238], ["Ge", 0.625, 0.375, 0.238], ["Ge", 0.875, 0.125, 0.238], ["Ge", 0.625, 0.875, 0.238], ["Ge", 0.875, 0.625, 0.238], ["Ge", 0.0, 0.25, 0.1904], ["Ge", 0.25, 0.0, 0.1904], ["Ge", 0.0, 0.75, 0.1904], ["Ge", 0.25, 0.5, 0.1904], ["Ge", 0.5, 0.25, 0.1904], ["Ge", 0.75, 0.0, 0.1904], ["Ge", 0.5, 0.75, 0.1904], ["Ge", 0.75, 0.5, 0.1904], ["Ge", 0.125, 0.125, 0.1428], ["Ge", 0.375, 0.375, 0.1428], ["Ge", 0.125, 0.625, 0.1428], ["Ge", 0.375, 0.875, 0.1428], ["Ge", 0.625, 0.125, 0.1428], ["Ge", 0.875, 0.375, 0.1428], ["Ge", 0.625, 0.625, 0.1428], ["Ge", 0.875, 0.875, 0.1428], ["Ge", 0.9963, 0.0073, 0.0941], ["Ge", 0.2556, 0.2496, 0.0903], ["Ge", 0.0026, 0.5032, 0.0941], ["Ge", 0.2493, 0.7528, 0.0929], ["Ge", 0.497, 0.0046, 0.0907], ["Ge", 0.7491, 0.2442, 0.0927], ["Ge", 0.4965, 0.5013, 0.0968], ["Ge", 0.749, 0.7513, 0.0966], ["Ge", 0.1411, 0.394, 0.045], ["Ge", 0.3766, 0.126, 0.0355], ["Ge", 0.1251, 0.8882, 0.0474], ["Ge", 0.3855, 0.6313, 0.0477], ["Ge", 0.6102, 0.3681, 0.0502], ["Ge", 0.8742, 0.1234, 0.0406], ["Ge", 0.6337, 0.8793, 0.048], ["Ge", 0.8727, 0.6299, 0.0495], ["Ge", 0.9921, 0.2831, 0.0039], ["Ge", 0.2233, 0.0154, 0.9886], ["Ge", 0.9802, 0.7773, 0.006], ["Ge", 0.2873, 0.5055, 0.9926], ["Ge", 0.4846, 0.2778, 0.9859], ["Ge", 0.7658, 0.9719, 0.9929], ["Ge", 0.5292, 0.7386, 0.0005], ["Ge", 0.7388, 0.4974, 0.0095], ["O", 0.8755, 0.562, 0.9352], ["O", 0.0271, 0.6973, 0.5884], ["O", 0.1482, 0.5288, 0.6218], ["O", 0.9598, 0.1556, 0.5743], ["Hf", 0.0763, 0.3986, 0.8339], ["O", 0.1713, 0.7459, 0.5247], ["Ti", 0.2, 0.6209, 0.574], ["O", 0.6252, 0.6232, 0.9823], ["O", 0.6757, 0.9901, 0.9455], ["O", 0.9196, 0.7352, 0.8518], ["Hf", 0.6962, 0.1387, 0.6795], ["O", 0.5462, 0.7969, 0.5775], ["O", 0.0863, 0.8787, 0.7898], ["O", 0.1225, 0.2799, 0.6109], ["Hf", 0.3153, 0.2707, 0.7548], ["Ti", 0.3566, 0.3906, 0.55], ["Hf", 0.9458, 0.902, 0.745], ["O", 0.8647, 0.674, 0.64], ["Hf", 0.9826, 0.1901, 0.7432], ["O", 0.9584, 0.9341, 0.5106], ["O", 0.5253, 0.2528, 0.9276], ["O", 0.6805, 0.7095, 0.8866], ["Hf", 0.6943, 0.605, 0.6616], ["O", 0.8929, 0.4261, 0.6134], ["O", 0.5407, 0.0841, 0.8107], ["Hf", 0.2078, 0.0096, 0.7716], ["O", 0.4289, 0.665, 0.7351], ["Hf", 0.296, 0.7586, 0.915], ["O", 0.7178, 0.9917, 0.8613], ["O", 0.997, 0.5283, 0.5314], ["O", 0.2828, 0.6045, 0.9471], ["O", 0.5805, 0.4927, 0.6999], ["Hf", 0.0966, 0.7111, 0.8158], ["O", 0.6677, 0.1405, 0.7473], ["O", 0.6818, 0.787, 0.6597], ["O", 0.5913, 0.6389, 0.7946], ["O", 0.6072, 0.6369, 0.5018], ["O", 0.8553, 0.2152, 0.6948], ["O", 0.811, 0.9671, 0.6901], ["O", 0.6037, 0.2694, 0.6562], ["O", 0.3138, 0.2772, 0.6837], ["Hf", 0.393, 0.3374, 0.8843], ["Ti", 0.936, 0.5551, 0.7453], ["O", 0.6943, 0.5706, 0.5943], ["O", 0.7226, 0.4548, 0.8761], ["Ti", 0.3402, 0.0258, 0.887], ["O", 0.8042, 0.5605, 0.713], ["O", 0.8672, 0.3549, 0.4979], ["O", 0.2789, 0.2392, 0.5333], ["O", 0.4092, 0.8122, 0.8666], ["Hf", 0.8469, 0.3819, 0.9269], ["O", 0.473, 0.4928, 0.8903], ["Hf", 0.7891, 0.385, 0.8188], ["O", 0.874, 0.8652, 0.9759], ["O", 0.1525, 0.764, 0.879], ["O", 0.1568, 0.9888, 0.5764], ["O", 0.554, 0.0244, 0.6692], ["Hf", 0.0676, 0.676, 0.6602], ["Ti", 0.1399, 0.228, 0.911], ["O", 0.2771, 0.9315, 0.9383], ["O", 0.9735, 0.7084, 0.7562], ["O", 0.2396, 0.491, 0.539], ["O", 0.7837, 0.1724, 0.6176], ["O", 0.3907, 0.3716, 0.6077], ["Hf", 0.5852, 0.869, 0.8904], ["Hf", 0.8781, 0.5834, 0.579], ["Hf", 0.3519, 0.6881, 0.6599], ["Hf", 0.2625, 0.5666, 0.7488], ["O", 0.4836, 0.7813, 0.9454], ["O", 0.8292, 0.5552, 0.8007], ["O", 0.2057, 0.6946, 0.7048], ["Hf", 0.4446, 0.7764, 0.7891], ["O", 0.4002, 0.362, 0.4837], ["O", 0.9842, 0.8303, 0.6806], ["O", 0.5543, 0.9056, 0.7492], ["O", 0.9261, 0.3786, 0.8655], ["O", 0.2172, 0.3669, 0.8792], ["Hf", 0.0496, 0.8613, 0.5605], ["O", 0.4976, 0.0273, 0.8956], ["O", 0.0404, 0.525, 0.6968], ["O", 0.8675, 0.3835, 0.9997], ["O", 0.0517, 0.2798, 0.6889], ["O", 0.1061, 0.1298, 0.4939], ["O", 0.329, 0.5099, 0.6818], ["Hf", 0.4677, 0.3642, 0.6705], ["Hf", 0.1333, 0.1544, 0.5619], ["Hf", 0.6612, 0.1372, 0.8951], ["O", 0.9438, 0.3448, 0.7807], ["O", 0.3631, 0.6438, 0.5843], ["O", 0.6868, 0.4326, 0.9574], ["Hf", 0.1799, 0.3895, 0.667], ["O", 0.3051, 0.1729, 0.9068], ["Ti", 0.8437, 0.8576, 0.6488], ["O", 0.3319, 0.8818, 0.7537], ["O", 0.52, 0.6279, 0.6389], ["O", 0.8212, 0.7114, 0.5336], ["O", 0.0662, 0.0324, 0.7271], ["Ti", 0.4436, 0.9658, 0.7136], ["O", 0.5999, 0.841, 0.8242], ["O", 0.2731, 0.6893, 0.8017], ["O", 0.6359, 0.3991, 0.7853], ["O", 0.1277, 0.1155, 0.9629], ["O", 0.3674, 0.3806, 0.9684], ["O", 0.4946, 0.4882, 0.5393], ["O", 0.4275, 0.8516, 0.665], ["O", 0.7488, 0.1394, 0.5222], ["O", 0.7849, 0.2158, 0.9271], ["Ti", 0.8111, 0.0703, 0.5736], ["O", 0.3634, 0.8799, 0.4971], ["Ti", 0.5687, 0.2275, 0.7887], ["O", 0.6936, 0.9702, 0.6007], ["Hf", 0.754, 0.7101, 0.8207], ["O", 0.8739, 0.0561, 0.7738], ["O", 0.2718, 0.0126, 0.835], ["O", 0.0694, 0.2031, 0.8626], ["Hf", 0.9902, 0.662, 0.9068], ["O", 0.1604, 0.1897, 0.7775], ["O", 0.7918, 0.8412, 0.778], ["O", 0.0208, 0.3135, 0.9452], ["O", 0.2093, 0.7472, 0.6243], ["O", 0.2007, 0.3973, 0.7399], ["Hf", 0.6927, 0.9939, 0.7918], ["Hf", 0.9393, 0.2706, 0.6326], ["O", 0.4175, 0.2749, 0.8231], ["Ti", 0.5786, 0.8847, 0.6292], ["O", 0.6968, 0.232, 0.8371], ["Hf", 0.6208, 0.5549, 0.9135], ["O", 0.0762, 0.5526, 0.8687], ["O", 0.3457, 0.0913, 0.736], ["O", 0.9104, 0.9264, 0.598], ["O", 0.3926, 0.4665, 0.7774], ["Ti", 0.5326, 0.6366, 0.5764], ["O", 0.0962, 0.541, 0.7873], ["Ti", 0.5382, 0.5149, 0.7599], ["O", 0.0695, 0.7259, 0.9626], ["O", 0.4877, 0.2859, 0.7365]]}, "structure_after_r2scan": {"lattice_angstrom": [[11.361, 0.0, 0.0], [0.0, 11.361, 0.0], [0.0, 0.0, 29.829]], "sites_fractional": [["Ge", 0.025, 0.0238, 0.4732], ["Ge", 0.2824, 0.2583, 0.4753], ["Ge", 0.9687, 0.4682, 0.4815], ["Ge", 0.2579, 0.7778, 0.4783], ["Ge", 0.4863, 0.9787, 0.4996], ["Ge", 0.7739, 0.2394, 0.4787], ["Ge", 0.506, 0.5095, 0.4748], ["Ge", 0.7376, 0.7206, 0.4773], ["Ge", 0.127, 0.3719, 0.4333], ["Ge", 0.394, 0.1066, 0.4314], ["Ge", 0.1301, 0.8828, 0.426], ["Ge", 0.3673, 0.6277, 0.4309], ["Ge", 0.6281, 0.3647, 0.4332], ["Ge", 0.8793, 0.1194, 0.425], ["Ge", 0.6195, 0.8829, 0.4347], ["Ge", 0.8793, 0.6161, 0.4274], ["Ge", 0.0034, 0.2524, 0.3819], ["Ge", 0.2566, 0.0053, 0.3807], ["Ge", 0.0016, 0.7504, 0.3822], ["Ge", 0.2457, 0.5007, 0.3832], ["Ge", 0.5001, 0.2474, 0.3831], ["Ge", 0.7459, 0.9942, 0.3822], ["Ge", 0.5005, 0.753, 0.3846], ["Ge", 0.7478, 0.4941, 0.3827], ["Ge", 0.125, 0.125, 0.3333], ["Ge", 0.375, 0.375, 0.3333], ["Ge", 0.125, 0.625, 0.3333], ["Ge", 0.375, 0.875, 0.3333], ["Ge", 0.625, 0.125, 0.3333], ["Ge", 0.875, 0.375, 0.3333], ["Ge", 0.625, 0.625, 0.3333], ["Ge", 0.875, 0.875, 0.3333], ["Ge", 0.0, 0.0, 0.2857], ["Ge", 0.25, 0.25, 0.2857], ["Ge", 0.0, 0.5, 0.2857], ["Ge", 0.25, 0.75, 0.2857], ["Ge", 0.5, 0.0, 0.2857], ["Ge", 0.75, 0.25, 0.2857], ["Ge", 0.5, 0.5, 0.2857], ["Ge", 0.75, 0.75, 0.2857], ["Ge", 0.125, 0.375, 0.238], ["Ge", 0.375, 0.125, 0.238], ["Ge", 0.125, 0.875, 0.238], ["Ge", 0.375, 0.625, 0.238], ["Ge", 0.625, 0.375, 0.238], ["Ge", 0.875, 0.125, 0.238], ["Ge", 0.625, 0.875, 0.238], ["Ge", 0.875, 0.625, 0.238], ["Ge", 0.0, 0.25, 0.1904], ["Ge", 0.25, 0.0, 0.1904], ["Ge", 0.0, 0.75, 0.1904], ["Ge", 0.25, 0.5, 0.1904], ["Ge", 0.5, 0.25, 0.1904], ["Ge", 0.75, 0.0, 0.1904], ["Ge", 0.5, 0.75, 0.1904], ["Ge", 0.75, 0.5, 0.1904], ["Ge", 0.125, 0.125, 0.1428], ["Ge", 0.375, 0.375, 0.1428], ["Ge", 0.125, 0.625, 0.1428], ["Ge", 0.375, 0.875, 0.1428], ["Ge", 0.625, 0.125, 0.1428], ["Ge", 0.875, 0.375, 0.1428], ["Ge", 0.625, 0.625, 0.1428], ["Ge", 0.875, 0.875, 0.1428], ["Ge", 0.992, 0.0091, 0.0951], ["Ge", 0.2542, 0.2517, 0.0912], ["Ge", 0.0009, 0.5031, 0.094], ["Ge", 0.2477, 0.7531, 0.0944], ["Ge", 0.4977, 0.0036, 0.0917], ["Ge", 0.7461, 0.2444, 0.0926], ["Ge", 0.4962, 0.5009, 0.0972], ["Ge", 0.7496, 0.7499, 0.0962], ["Ge", 0.1342, 0.3888, 0.0447], ["Ge", 0.377, 0.1277, 0.0375], ["Ge", 0.1223, 0.8891, 0.0503], ["Ge", 0.3799, 0.6286, 0.0489], ["Ge", 0.6078, 0.3687, 0.0493], ["Ge", 0.8683, 0.1217, 0.04], ["Ge", 0.6289, 0.8747, 0.048], ["Ge", 0.8724, 0.6285, 0.0473], ["Ge", 0.9943, 0.2708, 0.0032], ["Ge", 0.2182, 0.023, 0.9955], ["Ge", 0.9818, 0.7806, 0.0064], ["Ge", 0.2791, 0.5026, 0.9948], ["Ge", 0.4774, 0.2788, 0.9859], ["Ge", 0.7588, 0.9676, 0.9926], ["Ge", 0.5224, 0.7327, 0.0019], ["Ge", 0.7448, 0.4869, 0.0094], ["O", 0.8802, 0.5571, 0.9372], ["O", 0.0077, 0.7022, 0.5879], ["O", 0.1373, 0.5477, 0.625], ["O", 0.9522, 0.1684, 0.5775], ["Hf", 0.0702, 0.4169, 0.8291], ["O", 0.1714, 0.7603, 0.5286], ["Ti", 0.176, 0.6258, 0.5731], ["O", 0.6174, 0.6212, 0.9813], ["O", 0.6665, 0.9848, 0.9458], ["O", 0.9056, 0.7409, 0.8532], ["Hf", 0.6806, 0.1474, 0.681], ["O", 0.5311, 0.8023, 0.5788], ["O", 0.069, 0.8972, 0.791], ["O", 0.1067, 0.3056, 0.6127], ["Hf", 0.301, 0.2864, 0.7579], ["Ti", 0.352, 0.4127, 0.5496], ["Hf", 0.9253, 0.9158, 0.7455], ["O", 0.8423, 0.6898, 0.6385], ["Hf", 0.9638, 0.2024, 0.7437], ["O", 0.9817, 0.94, 0.5196], ["O", 0.5143, 0.2524, 0.9278], ["O", 0.6599, 0.7088, 0.8868], ["Hf", 0.6764, 0.6188, 0.6642], ["O", 0.8728, 0.4384, 0.6139], ["O", 0.5378, 0.1036, 0.8208], ["Hf", 0.191, 0.0256, 0.7727], ["O", 0.4108, 0.6812, 0.7331], ["Hf", 0.2668, 0.7656, 0.9243], ["O", 0.7042, 0.9873, 0.8618], ["O", 0.9859, 0.5364, 0.5329], ["O", 0.2684, 0.6002, 0.9492], ["O", 0.5677, 0.5023, 0.7011], ["Hf", 0.0816, 0.7329, 0.8163], ["O", 0.6366, 0.1464, 0.7477], ["O", 0.6621, 0.7991, 0.6668], ["O", 0.5805, 0.6487, 0.7915], ["O", 0.6164, 0.6257, 0.4758], ["O", 0.8333, 0.2338, 0.6967], ["O", 0.7941, 0.9813, 0.6922], ["O", 0.5816, 0.2732, 0.6584], ["O", 0.2959, 0.2963, 0.6857], ["Hf", 0.3737, 0.3325, 0.8854], ["Ti", 0.9189, 0.5708, 0.7474], ["O", 0.6693, 0.5804, 0.5974], ["O", 0.7271, 0.4605, 0.8771], ["Ti", 0.3281, 0.0167, 0.8872], ["O", 0.7895, 0.5801, 0.7143], ["O", 0.8659, 0.3561, 0.4978], ["O", 0.2718, 0.2593, 0.5366], ["O", 0.3772, 0.837, 0.8773], ["Hf", 0.8466, 0.3751, 0.926], ["O", 0.4665, 0.4822, 0.8916], ["Hf", 0.7849, 0.392, 0.8198], ["O", 0.8715, 0.8637, 0.9766], ["O", 0.1398, 0.7678, 0.8798], ["O", 0.165, 0.0198, 0.5849], ["O", 0.5409, 0.0301, 0.6676], ["Hf", 0.0412, 0.6885, 0.6605], ["Ti", 0.1287, 0.2087, 0.9115], ["O", 0.2553, 0.9399, 0.9446], ["O", 0.9543, 0.7251, 0.7579], ["O", 0.2269, 0.5049, 0.5374], ["O", 0.7709, 0.1748, 0.6191], ["O", 0.395, 0.3945, 0.6063], ["Hf", 0.5624, 0.869, 0.894], ["Hf", 0.8571, 0.5955, 0.5784], ["Hf", 0.3247, 0.7046, 0.6597], ["Hf", 0.2487, 0.5835, 0.7493], ["O", 0.4635, 0.7835, 0.9501], ["O", 0.8164, 0.5652, 0.8022], ["O", 0.1831, 0.7068, 0.7033], ["Hf", 0.4252, 0.7901, 0.7849], ["O", 0.3983, 0.3689, 0.4865], ["O", 0.9615, 0.8408, 0.6824], ["O", 0.5304, 0.9243, 0.7508], ["O", 0.9301, 0.3602, 0.8631], ["O", 0.1948, 0.3483, 0.8721], ["Hf", 0.0702, 0.8765, 0.5739], ["O", 0.4839, 0.0302, 0.8994], ["O", 0.0218, 0.5364, 0.6977], ["O", 0.8654, 0.3748, 0.9994], ["O", 0.0348, 0.2885, 0.69], ["O", 0.1089, 0.1416, 0.4968], ["O", 0.3105, 0.5235, 0.6839], ["Hf", 0.4521, 0.3779, 0.6718], ["Hf", 0.1265, 0.1767, 0.5658], ["Hf", 0.6476, 0.136, 0.8918], ["O", 0.9344, 0.3662, 0.778], ["O", 0.3375, 0.6509, 0.5907], ["O", 0.6869, 0.4306, 0.9572], ["Hf", 0.1584, 0.4064, 0.6706], ["O", 0.2962, 0.1693, 0.9094], ["Ti", 0.821, 0.8736, 0.6488], ["O", 0.3095, 0.8967, 0.7481], ["O", 0.4992, 0.647, 0.6443], ["O", 0.7918, 0.7063, 0.5315], ["O", 0.0466, 0.0468, 0.7278], ["Ti", 0.4219, 0.9832, 0.7131], ["O", 0.5687, 0.8466, 0.8266], ["O", 0.2594, 0.7137, 0.8003], ["O", 0.6258, 0.4077, 0.7886], ["O", 0.1239, 0.133, 0.9749], ["O", 0.357, 0.3783, 0.9694], ["O", 0.4795, 0.5245, 0.535], ["O", 0.4078, 0.865, 0.6637], ["O", 0.7516, 0.1375, 0.5239], ["O", 0.7716, 0.216, 0.9244], ["Ti", 0.8127, 0.0719, 0.5767], ["O", 0.3711, 0.8713, 0.4966], ["Ti", 0.5583, 0.2421, 0.791], ["O", 0.7, 0.9585, 0.6059], ["Hf", 0.7364, 0.7189, 0.8221], ["O", 0.8512, 0.0703, 0.7739], ["O", 0.2784, 0.0205, 0.8313], ["O", 0.0681, 0.1155, 0.8771], ["Hf", 0.9809, 0.6671, 0.9073], ["O", 0.1415, 0.2036, 0.7809], ["O", 0.7711, 0.8518, 0.7799], ["O", 0.0119, 0.304, 0.9445], ["O", 0.1776, 0.7797, 0.623], ["O", 0.1828, 0.4118, 0.7455], ["Hf", 0.6732, 0.0028, 0.7935], ["Hf", 0.9211, 0.2839, 0.6339], ["O", 0.4025, 0.2839, 0.8231], ["Ti", 0.5623, 0.8888, 0.6325], ["O", 0.696, 0.2388, 0.8355], ["Hf", 0.613, 0.5496, 0.9146], ["O", 0.0641, 0.5556, 0.8691], ["O", 0.3323, 0.11, 0.7376], ["O", 0.9164, 0.9418, 0.6029], ["O", 0.3764, 0.4872, 0.781], ["Ti", 0.5103, 0.6457, 0.5829], ["O", 0.0838, 0.5665, 0.7871], ["Ti", 0.5259, 0.5184, 0.7618], ["O", 0.0728, 0.7368, 0.9611], ["O", 0.4723, 0.3112, 0.7395]]}, "definitions": "The barrier for holes is the channel's valence edge less the insulator's, and that for electrons is the insulator's conduction edge less the channel's. By our own rule, the glass's valence edge passes over one filled level for every 20 anions, which in oxides usually puts it 0.2 to 0.7 eV under the highest, and with nitrogen can put it further. Its conduction edge passes over up to as many empty levels that are spread over fewer than ten atoms.", "run_times": ["r²SCAN and HSE06 on the channel's crystal in our DFT code (8 atoms): 44 s on 16 vCPUs (Intel Xeon).", "melt, quench and vibrations of the glass with PET-MAD, 6 runs (99 atoms): 1,071 to 1,687 s each on 4 vCPUs (AMD EPYC, Intel Xeon).", "r²SCAN relaxation of the glass in our DFT code, 6 runs (99 atoms): 210 to 593 s each on 16 vCPUs (AMD EPYC).", "levels of the glass in our DFT code, once with HSE06 and twice with dielectric-dependent PBE0, 6 runs (99 atoms): 359 to 707 s each on 16 vCPUs (AMD EPYC, Intel Xeon).", "melt and quench of the insulator on the channel with PET-MAD, 10 runs (224 atoms): 594 to 1,054 s each on 16 vCPUs (AMD EPYC, Intel Xeon).", "r²SCAN relaxation of the stack in our DFT code, 10 runs (224 atoms): 370 to 899 s each on 16 vCPUs (AMD EPYC, Intel Xeon)."]}